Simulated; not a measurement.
{"formula": "La2MnNi3P4", "space_group": "P-4m2", "property": "orbital make-up of the electronic states", "method": {"name": "r²SCAN, with Löwdin's projections of the states", "program": "our DFT code", "known_error": "In our tests on 61 crystals, our DFT code and VASP agreed within 0.05 eV on a centre and 1 point on a share nine times in ten, but another choice of orbitals often changes a share by 10 to 60% of itself, and typically moves a centre by 0.1 eV, or by 0.3 for an early metal's d and 0.7 for a metal's p."}, "notes": ["Our DFT code projects the states on free atoms' orbitals, made orthogonal by Löwdin's method, and our own script averages over energy, so counts and shares are approximate.", "A shell's centre is the mean energy of the middle 80% of its filled states, over all its element's atoms, and its marks are the means around their 10% and 90% points. Its count includes its share of the bonds, so a formally empty shell has one too.", "Energies are from the Fermi level, and states are counted down to −12 eV, or −17 for La 5d and P 3p. A shell may have gaps between its marks, so its centre is a mean and needn't be a level. Weight in a distant band can pull a mark far out, and the centre too.", "Densities of states are of both spins, and are converged to about 5%, except beside narrow peaks and in dips. Those at the Fermi level are averaged over about 0.1 eV, so beside a steep edge they take in its tail.", "The rest of the states lies in shells that aren't named, such as most elements' outer s, or in no orbital, as between the atoms. Most metals' empty p shells aren't projected on, so their neighbours' counts and shares take in part of that weight.", "The d shell of La is wide enough to take in part of the neighbours' states, so its weight in the filled states and at the Fermi level can be too high.", "The f shell of La is empty in the free atom, so its count is mixed in from other states, and its weight in the filled states and at the Fermi level depends much on the projection.", "The remaining notes are on the crystal's structure and ground state.", "r²SCAN can give a metal moments that are too large, or that the real one lacks, and can choose the wrong order."], "structure": {"cell": {"a": 4.119, "c": 9.434}, "sites": [["La", "2g", 0, 0.5, 0.26], ["Mn", "1a", 0, 0, 0], ["Ni", "1b", 0.5, 0.5, 0], ["Ni", "2g", 0, 0.5, 0.6042], ["P", "1c", 0.5, 0.5, 0.5], ["P", "1d", 0, 0, 0.5], ["P", "2g", 0, 0.5, 0.864]], "relaxed_in": "r²SCAN", "starting_structure": "a calculated one from the Alexandria database"}, "values": {"filled_shells": {"La 5d": {"electrons_per_atom": 2.3, "centre_eV": null, "lower_mark_eV": null, "upper_mark_eV": -0.9}, "La 4f": {"electrons_per_atom": 0.2, "centre_eV": -2.28, "lower_mark_eV": -6.1, "upper_mark_eV": -0.4}, "Mn 3d": {"electrons_per_atom": 5.7, "centre_eV": -3.04, "lower_mark_eV": -4.8, "upper_mark_eV": -1.0}, "Ni 3d": {"electrons_per_atom": 8.9, "centre_eV": -2.4, "lower_mark_eV": -4.5, "upper_mark_eV": -1.0}, "P 3p": {"electrons_per_atom": 3.7, "centre_eV": -4.26, "lower_mark_eV": -6.5, "upper_mark_eV": -1.4}}, "states_at_the_fermi_level_per_eV_per_atom": 0.34, "mean_states_per_eV_per_atom_in_ranges_from_the_fermi_level": {"−1.5 to 0 eV": 0.61, "−0.3 to 0 eV": 0.31, "0 to 0.3 eV": 0.33, "0 to 1.5 eV": 0.46}, "shares_at_the_fermi_level_percent": {"Ni 3d": 39, "P 3p": 24, "Mn 3d": 13, "La 5d": 12, "La 4f": 4, "the rest": 9}, "states_at_the_fermi_level_per_eV_per_atom_of_its_element": {"La 5d": 0.2, "La 4f": 0.064, "Mn 3d": 0.44, "Ni 3d": 0.44, "P 3p": 0.2}}, "ground_state": {"method": "r²SCAN", "program": "our DFT code", "energy_above_hull_meV_per_atom": 38, "magnetic_order": "antiferromagnetic"}, "notes_on_the_results": {"notes": ["Part of La 5d lies far down, among the s bands, which pull its lower mark down to −10.2 eV, and can pull its centre too, which comes out at −3.72 eV, so neither is given as a value.", "Within 1.5 eV of the Fermi level the density of states, per eV and atom and averaged over about 0.1 eV, is highest (1.06) at the lower end of that range. Within 1.5 eV of the Fermi level it is lowest (0.27) at +0.30 eV."]}, "run_times": {"this_property": ["Our DFT code, r²SCAN single point with density of states (20 atoms, 7×7×7 k-mesh, 12×12×12 k-mesh for the density of states, spin-polarised): 3.9 min on 16 vCPUs (AMD EPYC)."]}}